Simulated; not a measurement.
{"formula": "La11Au4In9", "space_group": "Cmmm", "property": "Bader charges", "method": {"name": "r²SCAN, with Bader's analysis of the density", "program": "our DFT code", "known_error": "In our tests on over 100 crystals, our DFT code's and VASP's mean charges of an element differed by 0.01 e in the median, and by about 0.3 e at most, in perchlorates, where our DFT code's match a calculation with all the electrons."}, "notes": ["Sites are numbered by element in the order of the structure's list, and are given only where an element's atoms differ by 0.05 e or more.", "A Bader charge is not an oxidation state: in a salt it's usually smaller, and in an alloy it also counts how the atoms share the space.", "Our own script averages the atoms' charges, and gives any maximum of the density on a bond between two like atoms of a non-metal or metalloid to those atoms.", "Electrons between the atoms, as in an electride, count as an atom's unless the density has a maximum there.", "The values leave out spin–orbit coupling."], "structure": {"cell": {"a": 15.275, "b": 22.991, "c": 3.948}, "sites": [["La", "2a", 0, 0, 0], ["La", "4g", 0.3056, 0, 0], ["La", "4i", 0, 0.162, 0], ["La", "4i", 0, 0.3707, 0], ["La", "8p", 0.2384, 0.1756, 0], ["Au", "8q", 0.1531, 0.3991, 0.5], ["In", "2c", 0.5, 0, 0.5], ["In", "8q", 0.1016, 0.2643, 0.5], ["In", "8q", 0.1458, 0.0711, 0.5]], "relaxed_in": "r²SCAN", "starting_structure": "a calculated one from the Alexandria database"}, "values": {"mean_charges_e": {"La": 1.3, "Au": -1.47, "In": -0.94}, "charges_of_unlike_sites_e": {"La1": 1.18, "La2": 1.49, "La3": 1.15, "La4": 1.48, "La5": 1.23, "In1": -0.51, "In2": -1.01, "In3": -0.97}, "mean_basin_volumes_Å3": {"La": 24.9, "Au": 29.2, "In": 33.6}}, "ground_state": {"method": "r²SCAN", "program": "our DFT code", "energy_above_hull_meV_per_atom": 0, "magnetic_order": "none"}, "run_times": {"this_property": ["Our DFT code, r²SCAN single point with Bader charges (24 atoms, 168 k-points): 85 s on 16 vCPUs (Intel Xeon)."]}}